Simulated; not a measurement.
{"formula": "KBa2F6", "space_group": "Immm", "property": "relaxed structure and formation energy", "method": {"name": "r²SCAN", "program": "dft", "known_error": "On oxides and halides in our tests, it missed measured formation enthalpies by 0.07 eV per atom and volumes by 1% on average. Its competing phases and elements may have used any of our builds. Put on one zero, their energies agreed within 0.13 meV per atom in nine of ten, but about one magnetic run in fifty ended in another state."}, "notes": ["The hull is built from a list of measured and predicted phases of these elements, in the same method. Most of those were relaxed by a learned potential and then loosely by DFT, which in a few left the potential's cell as it was.", "The states at the Fermi level are averaged over about 0.1 eV.", "A label such as F1 counts that element's sites, in the structure's order.", "The formation energy is relative to bcc K, bcc Ba and F₂ molecules.", "Our list of phases has no other structure of this formula, so none was compared.", "r²SCAN can give a metal moments that are too large, or that the real one lacks, and can choose the wrong order."], "caution": "Some of these results are doubtful; see the notes after them.", "structure": {"cell": {"a": 4.516, "b": 5.733, "c": 13.753}, "sites": [["K", "2a", 0, 0, 0], ["Ba", "4i", 0, 0, 0.3343], ["F", "4h", 0, 0.2395, 0.5], ["F", "8l", 0, 0.2523, 0.1715]], "relaxed_in": "r²SCAN", "before_relaxation": {"source": "a calculated one from the Alexandria database", "space_group": "Immm", "cell": {"a": 4.586, "b": 5.848, "c": 13.92}, "sites": [["K", "2a", 0, 0, 0], ["Ba", "4i", 0, 0, 0.3353], ["F", "4h", 0, 0.2385, 0.5], ["F", "8l", 0, 0.2542, 0.1726]]}}, "values": {"formation_energy_eV_per_atom": -3.387, "energy_above_hull_meV_per_atom": 85, "cohesive_energy_eV_per_atom": 4.52, "band_gap_eV": 0.0, "states_at_fermi_level_per_eV_per_atom": 0.67, "unenhanced_sommerfeld_coefficient_mJ_per_K2_per_mol_of_atoms": 1.58, "density_g_per_cm3": 3.99, "volume_Å3_per_atom": 19.78, "magnetic_order": "ferromagnetic", "kind_of_order_is_decided_in_this_method": false, "net_moment_μB_per_formula_unit": 1.0, "dimensions_of_bonding": 3, "is_polar": false, "nearest_neighbours_Å": {"Ba–F": 2.66, "K–F": 2.71}, "neighbours": {"K": "8 F (4 at 2.71 and 4 at 2.77 Å) [KF₈ cube]", "Ba": "8 F (2 at 2.66 and 6 at 2.67 Å) [BaF₈ cube]", "F1": "2 Ba at 2.66 Å and 2 K at 2.71 Å", "F2": "3 Ba at 2.67 Å and 1 K at 2.77 Å"}, "lowest_mixture_of_other_formulas": [{"formula": "BaF2", "space_group": "Fm-3m", "share_of_atoms": 0.667, "formation_energy_eV_per_atom": -4.183, "structure_is_from": "the Materials Project"}, {"formula": "KF2", "space_group": "I4/mmm", "share_of_atoms": 0.333, "formation_energy_eV_per_atom": -2.048, "structure_is_from": "our own calculations"}], "energy_above_that_mixture_meV_per_atom": 85}, "notes_on_the_results": {"notes": ["DFT reaches this structure both by itself and after a learned potential has taken the relaxation's first steps. No distortion of lower symmetry was looked for, except any that an order of spins or orbitals brings, so the crystal may be unstable against one.", "Through its 8 F, Ba shares edges with 7 Ba. That count leaves out K.", "The magnetic order is undecided, since the lowest states are too close to rank with confidence.", "The crystal's carriers and moments are those of holes in its anions' p bands. A functional without exact exchange spreads such holes too far, and so can a hybrid on the same symmetric structure. A real crystal would probably trap them, on single anions or in bonds between two, and not be a magnetic metal."]}, "run_times": {"relaxation_and_ground_state": ["The learned potential PET-MAD, first guess at the structure, which DFT may not use (9 atoms): 16 s on 4 vCPUs (AMD EPYC).", "r²SCAN single point, 8 runs: from 10 s (9 atoms, 48 k-points, spin-polarised) to 53 s (18 atoms, 60 k-points, spin-polarised, light settings) on 4 vCPUs (Intel Xeon), summing to 2.9 min.", "r²SCAN single point, 9 runs (spin-polarised): from 9 s (18 atoms, 64 k-points, light settings) to 34 s (18 atoms, 240 k-points) on 16 vCPUs, summing to 2.2 min.", "r²SCAN relaxation, 3 runs (9 atoms, spin-polarised): from 8 s (240 k-points, 2 steps) to 27 s (240 k-points, 8 steps) on 16 vCPUs (Intel Xeon), summing to 44 s.", "r²SCAN single point with band energies, 2 runs (9 atoms, 480 k-points, spin-polarised): 23 s (bands at 220 k-points) and 26 s (bands at 29 k-points) on 16 vCPUs (Intel Xeon).", "Together these used 72 vCPU-minutes."]}}